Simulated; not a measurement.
{"formula": "CaIn2HfO6", "space_group": "R3", "property": "spin–orbit splittings at the band edges", "method": {"name": "r²SCAN with spin–orbit coupling", "program": "dft", "known_error": "In our tests on 11 semiconductors with no atom heavier than tellurium, r²SCAN's split-off energies were typically 5% under the measured ones (in Carrier and Wei, arXiv:cond-mat/0403409), while its gaps are usually too narrow, and its spin splittings have had only one test against measurement (Sakano et al., arXiv:1205.3005)."}, "notes": ["The bands, and so the gap, were made self-consistent with spin–orbit coupling, with no atom moved.", "Coordinates of k are in the reciprocal axes of the conventional cell.", "The remaining notes are on the crystal's structure and ground state.", "The gap in r²SCAN is typically 20 to 30% too narrow, by our tests."], "values": {"r²SCAN_gap_without_the_coupling_eV": 3.24, "r²SCAN_gap_with_the_coupling_eV": 3.23, "valence_top_at": "near k = (0, 0, 0.5)", "conduction_bottom_at": "Γ", "valence_spin_splitting_meV": 16, "conduction_spin_splitting_meV": 0, "conduction_spin_splitting_coefficient_α_eV_Å": 0.05}, "structure": {"cell": {"a": 5.548, "c": 14.742}, "sites": [["Ca", "3a", 0, 0, 0], ["In", "3a", 0, 0, 0.2171], ["In", "3a", 0, 0, 0.7197], ["Hf", "3a", 0, 0, 0.5096], ["O", "9b", 0.0146, 0.3564, 0.7832], ["O", "9b", 0.0657, 0.6916, 0.2761]], "relaxed_in": "r²SCAN", "starting_structure": "a calculated one from the Alexandria database"}, "ground_state": {"method": "r²SCAN", "program": "dft", "energy_above_hull_meV_per_atom": 67, "magnetic_order": "none"}, "notes_on_the_results": {"notes": ["Without the coupling, neither edge is a threefold level that lies clear of the other bands, so no split-off energy is given.", "Spins at the valence edge: the band's two branches lie 16 meV apart, with their spins along [0 0 1]. The edge is a valley away from the k-points at which time reversal makes them meet, so it has no linear coefficient. Of such points the band comes nearest to the edge at Γ, 44 meV lower, near which its branches part by 2αk, with α of 0.31 eV Å along [0 0 1] and next to nothing across it.", "Spins at the conduction edge: the band's two branches lie within 1 meV of each other. Near Γ they part by 2αk, with a linear coefficient α of 0.05 eV Å across [0 0 1] and next to nothing along it. The spins circle round the point at right angles to k, in Rashba's pattern. Their component along any one axis makes up at most 50% of their squared length, with each direction of k weighted by its splitting squared. Rashba's pattern makes up 99% of the spins' squared length, with the same weights."]}, "run_times": {"this_property": ["r²SCAN+SOC single point with band energies (10 atoms, 4×4×4 k-mesh, with a search for the band edges over many further k-points): 20 s on 16 vCPUs (AMD EPYC)."]}}